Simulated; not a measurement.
{"pair": "Ge–Rh", "atomic_numbers": [32, 45], "series": ["Short-range repulsion between Ge and another atom", "Short-range repulsion between Rh and another atom"], "about": "The energy of two neutral atoms as they're pushed together, over that of the separate atoms in the same method. It sets how an ion scatters and slows in plasma etching, sputtering and implantation. Each value is that of the lowest electronic state found with the nuclei at rest. A real collision can be too fast to stay in that state, and can eject electrons, and in a solid the neighbours change the last few eV.", "method": "All-electron calculations in PySCF, spin-unrestricted, with scalar relativity (spin-free X2C), Gaussian nuclei, density fitting and no spin–orbit coupling. The basis is Dyall's uncontracted all-electron triple-zeta one, to which we added even-tempered diffuse functions, and d and f functions in its gaps. It has no counterpoise correction. Of the functionals, r²SCAN is the main one, and only ωB97M-V has a term for dispersion.", "search": "At each distance r²SCAN searched the spins and the numbers of filled σ, π, δ and φ orbitals, in the like double-zeta basis, with real orbitals and the symmetry C2v. It moved one electron at a time, tried the neighbouring distances' configurations and orbitals, and tried opposite spins on the two atoms. The other methods ranked up to twelve of its configurations within 2 eV of its lowest, in that basis. Its own lowest few and each of theirs were then run in the triple-zeta basis, where each method gives its lowest. They all start from r²SCAN's orbitals, so they can miss a state that it puts higher or lacks, as where Hartree–Fock would part the two spins further, or slide into another of the same symmetry. No solution's stability was tested, so one may be a saddle point, and too high. For each free atom, up to eight within 2 eV were run in every method. A d-block atom was also run from every high-spin filling of its s and d orbitals, and of their hybrids. Under about 100 eV, Hartree–Fock then made a like search of its own for the pair, and gives the lower of its two results. MP2 and CCSD(T) weren't run on that search's states.", "correlated_methods": "CCSD(T) is unrestricted MP2 in the triple-zeta basis, plus the difference between CCSD(T) and MP2 in the double-zeta one, without its highest empty orbitals. For the pair it's the lowest over the configurations that are lowest in r²SCAN, ωB97M-V or MP2. A run with an amplitude over 0.6 has broken down, and isn't counted, for the pair or for an atom. CCSD(T) also needs the same Hartree–Fock determinant in both bases. So under 100 eV it isn't given where a jump in the difference between their MP2 correlation energies suggests otherwise, as at about 0.2% of points. MP2 and CCSD(T) correlate the outer 29 of the 77 electrons, and are given only at distances where a gap still lies between those and the rest. In MP2 tests of four heavy pairs that freeze shallow shells, that raised the repulsion by up to 4% at 20 to 110 eV, and by up to 16% at a few eV.", "formulas": "ZBL, Kr–C and Molière aren't calculations of this pair. They're the general screened Coulomb formulas that simulators of sputtering and implantation use, with the last two on Firsov's screening length, as in SDTrimSP's manual (Mutzke et al., report IPP 2019-02).", "numerical_checks": "A sample of 89 pairs was searched again, about twice as widely. Atoms with open d shells are the hardest to search, and there is one such atom in 39 of those pairs, and two in 14. Of the sample's 1845 distances, the second search was over 0.05 eV lower at 5 (at worst by 0.08 eV, for Mg–La at 2.2 Å, or 4% of its energy of 2.11 eV), and the first at 4 (at worst by 0.12 eV, for Br–Zr at 2 Å, or 7.1% of its energy of -1.67 eV). At 24 test geometries of 12 pairs, a much finer grid, exact integrals on the same density, and dropping fewer nearly dependent functions each moved r²SCAN's repulsion by at most 0.004 eV, and at most 0.7%.", "lab_check": "This sort of pair hasn't been checked against measurements, which we have only for pairs of noble gases. Pairs of noble gases missed our check against 26 curves of 14 pairs, which were fitted to the scattering of fast beams between 1954 and 1974, and mostly come from one review (Leonas, Sov. Phys. Usp. 15, 266 (1973)). At the middles of those curves, from 0.4 to 78 eV, r²SCAN's closest approach is off by a mean 5.4% (the mark was 5%, the signed mean is +3.7% and the worst 13%), CCSD(T)'s by 5.4% and the ZBL formula's by 9.7%. In its changes between pairs, of a mean 0.61 Å, r²SCAN is off by 21% (the mark was a third), with the right sign in 219 of the 222 over 0.1 Å.", "doubts": ["Some of these results are doubtful; see the notes after them."], "free_atoms_in_r²SCAN": {"Ge": {"spin": 2, "highest_filled_level_eV": -4.69}, "Rh": {"spin": 3, "highest_filled_level_eV": -4.94, "spin_in_other_methods": {"LDA": 1}}}, "energies_eV": [{"distance_Å": 0.3, "r²SCAN": 8996.6, "LDA": 8974.8, "PBE0": 8992.3, "ωB97M-V": 8996.9, "Hartree–Fock": 9008.7, "ZBL": 9126.0, "Kr–C": 8827.7, "Molière": 9285.0}, {"distance_Å": 0.35, "r²SCAN": 6010.2, "LDA": 5992.0, "PBE0": 6006.1, "ωB97M-V": 6010.2, "Hartree–Fock": 6017.9, "ZBL": 6135.1, "Kr–C": 5940.9, "Molière": 6525.2}, {"distance_Å": 0.4, "r²SCAN": 4182.9, "LDA": 4167.9, "PBE0": 4179.8, "ωB97M-V": 4183.2, "Hartree–Fock": 4189.6, "ZBL": 4267.5, "Kr–C": 4126.6, "Molière": 4731.2}, {"distance_Å": 0.45, "r²SCAN": 3025.0, "LDA": 3012.4, "PBE0": 3023.5, "ωB97M-V": 3026.2, "Hartree–Fock": 3034.9, "ZBL": 3050.7, "Kr–C": 2940.3, "Molière": 3508.0}, {"distance_Å": 0.5, "r²SCAN": 2170.7, "LDA": 2161.5, "PBE0": 2169.6, "ωB97M-V": 2171.8, "Hartree–Fock": 2175.9, "ZBL": 2230.0, "Kr–C": 2139.8, "Molière": 2644.1}, {"distance_Å": 0.6, "r²SCAN": 1142.5, "LDA": 1135.7, "PBE0": 1141.9, "ωB97M-V": 1143.2, "Hartree–Fock": 1146.2, "ZBL": 1255.4, "Kr–C": 1192.4, "Molière": 1555.4}, {"distance_Å": 0.7, "r²SCAN": 652.6, "LDA": 647.4, "PBE0": 652.5, "ωB97M-V": 653.4, "Hartree–Fock": 656.3, "ZBL": 744.7, "Kr–C": 700.4, "Molière": 944.6}, {"distance_Å": 0.8, "r²SCAN": 397.0, "LDA": 392.6, "PBE0": 397.2, "ωB97M-V": 397.7, "Hartree–Fock": 400.7, "ZBL": 459.3, "Kr–C": 427.7, "Molière": 586.5}, {"distance_Å": 0.9, "r²SCAN": 248.2, "LDA": 244.6, "PBE0": 248.6, "ωB97M-V": 249.1, "Hartree–Fock": 252.3, "MP2": 247.6, "CCSD(T)": 248.8, "ZBL": 292.0, "Kr–C": 268.8, "Molière": 370.1}, {"distance_Å": 1.0, "r²SCAN": 156.4, "LDA": 153.0, "PBE0": 156.9, "ωB97M-V": 157.2, "Hartree–Fock": 160.6, "MP2": 156.0, "CCSD(T)": 157.1, "ZBL": 190.4, "Kr–C": 172.7, "Molière": 236.5}, {"distance_Å": 1.1, "r²SCAN": 97.43, "LDA": 94.17, "PBE0": 97.94, "ωB97M-V": 98.29, "Hartree–Fock": 102.8, "MP2": 96.02, "CCSD(T)": 97.83, "ZBL": 126.8, "Kr–C": 112.8, "Molière": 152.6}, {"distance_Å": 1.2, "r²SCAN": 59.02, "LDA": 56.19, "PBE0": 59.5, "ωB97M-V": 59.71, "Hartree–Fock": 64.39, "MP2": 57.6, "CCSD(T)": 59.26, "ZBL": 86.12, "Kr–C": 74.61, "Molière": 99.35}, {"distance_Å": 1.3, "r²SCAN": 34.92, "LDA": 32.39, "PBE0": 35.35, "ωB97M-V": 35.49, "Hartree–Fock": 39.9, "MP2": 33.5, "CCSD(T)": 35.08, "ZBL": 59.5, "Kr–C": 49.84, "Molière": 65.11}, {"distance_Å": 1.4, "r²SCAN": 19.82, "LDA": 17.48, "PBE0": 20.23, "ωB97M-V": 20.31, "Hartree–Fock": 24.66, "MP2": 18.36, "CCSD(T)": 19.94, "ZBL": 41.77, "Kr–C": 33.57, "Molière": 42.93}, {"distance_Å": 1.5, "r²SCAN": 10.33, "LDA": 8.12, "PBE0": 10.73, "ωB97M-V": 10.78, "Hartree–Fock": 15.15, "MP2": 8.82, "CCSD(T)": 10.42, "ZBL": 29.76, "Kr–C": 22.75, "Molière": 28.45}, {"distance_Å": 1.6, "r²SCAN": 4.383, "LDA": 2.262, "PBE0": 4.781, "ωB97M-V": 4.802, "Hartree–Fock": 9.225, "MP2": 2.962, "CCSD(T)": 4.471, "ZBL": 21.48, "Kr–C": 15.5, "Molière": 18.94}, {"distance_Å": 1.8, "r²SCAN": -1.515, "LDA": -3.505, "PBE0": -1.096, "ωB97M-V": -1.091, "Hartree–Fock": 3.193, "MP2": -2.999, "CCSD(T)": -1.479, "ZBL": 11.59, "Kr–C": 7.29, "Molière": 8.488}, {"distance_Å": 2.0, "r²SCAN": -3.383, "LDA": -5.286, "PBE0": -2.941, "ωB97M-V": -2.912, "Hartree–Fock": 0.815, "MP2": -5.221, "CCSD(T)": -3.415, "ZBL": 6.51, "Kr–C": 3.476, "Molière": 3.852}], "closest_approach": {"about": "The turning point of a head-on collision with that energy in the centre-of-mass frame, by interpolating each method's energies.", "values": [{"energy_eV": 1, "distance_Å": {"r²SCAN": 1.688, "LDA": 1.63, "PBE0": 1.701, "ωB97M-V": 1.701, "Hartree–Fock": 1.973, "MP2": 1.648, "CCSD(T)": 1.69, "ZBL": 2.723, "Kr–C": 2.343, "Molière": 2.347}, "formulas'_errors_in_%_of_r²SCAN's_distance": {"ZBL": 61.3, "Kr–C": 38.8, "Molière": 39.1}, "of_the_methods_but_Hartree–Fock": {"spread_in_%_of_r²SCAN's_distance": 4.2, "against_ZBL": "all stop the atoms closer together"}}, {"energy_eV": 3, "distance_Å": {"r²SCAN": 1.632, "LDA": 1.584, "PBE0": 1.642, "ωB97M-V": 1.642, "Hartree–Fock": 1.81, "MP2": 1.599, "CCSD(T)": 1.634, "ZBL": 2.287, "Kr–C": 2.04, "Molière": 2.064}, "formulas'_errors_in_%_of_r²SCAN's_distance": {"ZBL": 40.1, "Kr–C": 25.0, "Molière": 26.5}, "of_the_methods_but_Hartree–Fock": {"spread_in_%_of_r²SCAN's_distance": 3.6, "against_ZBL": "all stop the atoms closer together"}}, {"energy_eV": 10, "distance_Å": {"r²SCAN": 1.505, "LDA": 1.476, "PBE0": 1.51, "ωB97M-V": 1.511, "Hartree–Fock": 1.584, "MP2": 1.485, "CCSD(T)": 1.506, "ZBL": 1.85, "Kr–C": 1.716, "Molière": 1.759}, "formulas'_errors_in_%_of_r²SCAN's_distance": {"ZBL": 23.0, "Kr–C": 14.0, "Molière": 16.9}, "of_the_methods_but_Hartree–Fock": {"spread_in_%_of_r²SCAN's_distance": 2.3, "against_ZBL": "all stop the atoms closer together"}}, {"energy_eV": 30, "distance_Å": {"r²SCAN": 1.328, "LDA": 1.313, "PBE0": 1.33, "ωB97M-V": 1.331, "Hartree–Fock": 1.359, "MP2": 1.319, "CCSD(T)": 1.329, "ZBL": 1.498, "Kr–C": 1.429, "Molière": 1.487}, "formulas'_errors_in_%_of_r²SCAN's_distance": {"ZBL": 12.8, "Kr–C": 7.6, "Molière": 12.0}, "of_the_methods_but_Hartree–Fock": {"spread_in_%_of_r²SCAN's_distance": 1.3, "against_ZBL": "all stop the atoms closer together"}}, {"energy_eV": 100, "distance_Å": {"r²SCAN": 1.095, "LDA": 1.088, "PBE0": 1.096, "ωB97M-V": 1.096, "Hartree–Fock": 1.106, "MP2": 1.092, "CCSD(T)": 1.095, "ZBL": 1.161, "Kr–C": 1.129, "Molière": 1.198}, "formulas'_errors_in_%_of_r²SCAN's_distance": {"ZBL": 6.0, "Kr–C": 3.1, "Molière": 9.5}, "of_the_methods_but_Hartree–Fock": {"spread_in_%_of_r²SCAN's_distance": 0.8, "against_ZBL": "all stop the atoms closer together"}}, {"energy_eV": 300, "distance_Å": {"r²SCAN": 0.859, "LDA": 0.857, "PBE0": 0.859, "ωB97M-V": 0.86, "Hartree–Fock": 0.862, "ZBL": 0.894, "Kr–C": 0.876, "Molière": 0.947}, "formulas'_errors_in_%_of_r²SCAN's_distance": {"ZBL": 4.0, "Kr–C": 1.9, "Molière": 10.2}, "of_the_methods_but_Hartree–Fock": {"spread_in_%_of_r²SCAN's_distance": 0.4, "against_ZBL": "all stop the atoms closer together"}}, {"energy_eV": 1000, "distance_Å": {"r²SCAN": 0.623, "LDA": 0.622, "PBE0": 0.623, "ωB97M-V": 0.623, "Hartree–Fock": 0.623, "ZBL": 0.643, "Kr–C": 0.632, "Molière": 0.688}, "formulas'_errors_in_%_of_r²SCAN's_distance": {"ZBL": 3.2, "Kr–C": 1.5, "Molière": 10.5}, "of_the_methods_but_Hartree–Fock": {"spread_in_%_of_r²SCAN's_distance": 0.2, "against_ZBL": "all stop the atoms closer together"}}, {"energy_eV": 3000, "distance_Å": {"r²SCAN": 0.4513, "LDA": 0.4506, "PBE0": 0.4512, "ωB97M-V": 0.4513, "Hartree–Fock": 0.4518, "ZBL": 0.4526, "Kr–C": 0.4469, "Molière": 0.4774}, "formulas'_errors_in_%_of_r²SCAN's_distance": {"ZBL": 0.3, "Kr–C": -1.0, "Molière": 5.8}, "of_the_methods_but_Hartree–Fock": {"spread_in_%_of_r²SCAN's_distance": 0.2, "against_ZBL": "all stop the atoms closer together"}}]}, "momentum_transfer_cross_section": {"about": "The classical scattering integral of 1 − cos θ over the impact area, at that energy in the centre-of-mass frame, by our own quadrature. A calculated curve counts only where it's positive, so the pair's attraction is left out. The nuclear stopping is the energy that the moving atom loses to one at rest, integrated over the impact area, and so is that area times half its loss in a head-on collision. It's for the elements' mean masses, and leaves out electronic stopping.", "values": [{"energy_eV": 100, "area_Å²": {"r²SCAN": 4.3, "LDA": 4.24, "PBE0": 4.31, "ωB97M-V": 4.31, "MP2": 4.27, "CCSD(T)": 4.3, "ZBL": 4.93, "Kr–C": 4.63, "Molière": 5.14}, "formulas'_errors_in_%_of_r²SCAN's_area": {"ZBL": 14.8, "Kr–C": 7.7, "Molière": 19.7}, "nuclear_stopping": {"Ge on Rh": {"energy_in_the_laboratory_eV": 171, "eV_Å²": {"r²SCAN": 356.0, "ZBL": 408.0}}, "Rh on Ge": {"energy_in_the_laboratory_eV": 242, "eV_Å²": {"r²SCAN": 504.0, "ZBL": 578.0}}}}, {"energy_eV": 300, "area_Å²": {"r²SCAN": 2.78, "LDA": 2.76, "PBE0": 2.78, "ωB97M-V": 2.78, "ZBL": 3.0, "Kr–C": 2.87, "Molière": 3.31}, "formulas'_errors_in_%_of_r²SCAN's_area": {"ZBL": 7.8, "Kr–C": 3.4, "Molière": 19.2}, "nuclear_stopping": {"Ge on Rh": {"energy_in_the_laboratory_eV": 512, "eV_Å²": {"r²SCAN": 690.0, "ZBL": 744.0}}, "Rh on Ge": {"energy_in_the_laboratory_eV": 725, "eV_Å²": {"r²SCAN": 978.0, "ZBL": 1050.0}}}}, {"energy_eV": 1000, "area_Å²": {"r²SCAN": 1.51, "LDA": 1.5, "PBE0": 1.51, "ωB97M-V": 1.51, "ZBL": 1.61, "Kr–C": 1.55, "Molière": 1.84}, "formulas'_errors_in_%_of_r²SCAN's_area": {"ZBL": 6.8, "Kr–C": 3.2, "Molière": 22.3}, "nuclear_stopping": {"Ge on Rh": {"energy_in_the_laboratory_eV": 1706, "eV_Å²": {"r²SCAN": 1250.0, "ZBL": 1330.0}}, "Rh on Ge": {"energy_in_the_laboratory_eV": 2417, "eV_Å²": {"r²SCAN": 1770.0, "ZBL": 1890.0}}}}, {"energy_eV": 3000, "area_Å²": {"r²SCAN": 0.81, "LDA": 0.808, "PBE0": 0.81, "ωB97M-V": 0.811, "ZBL": 0.833, "Kr–C": 0.811, "Molière": 0.948}, "formulas'_errors_in_%_of_r²SCAN's_area": {"ZBL": 2.8, "Kr–C": 0.0, "Molière": 17.0}, "nuclear_stopping": {"Ge on Rh": {"energy_in_the_laboratory_eV": 5117, "eV_Å²": {"r²SCAN": 2010.0, "ZBL": 2070.0}}, "Rh on Ge": {"energy_in_the_laboratory_eV": 7251, "eV_Å²": {"r²SCAN": 2850.0, "ZBL": 2930.0}}}}]}, "electronic_states": {"about": "In r²SCAN. The screening is the energy as a share of the bare nuclei's repulsion. The spin is the excess of electrons with one spin over those with the other, or 2S. Where S² is well over S(S + 1), the determinant mixes several spin states, and its spin needn't be the true ground state's. Other methods' spins are given where their lowest configuration's differs. A dipole is positive if the second atom's end is. The next configuration's energy is over the lowest's, and is given only where one that was run lies within 1 eV. It has to differ in its numbers of σ, π, δ or φ electrons, or of doubly filled orbitals.", "values": [{"distance_Å": 0.3, "screening": 0.13, "electrons": "30 σ, 32 π, 12 δ, 3 φ", "spin": 1, "S²": 0.75, "highest_filled_level_eV": -1.03, "dipole_D": -2.46, "starts_tried": 18}, {"distance_Å": 0.35, "screening": 0.101, "electrons": "29 σ, 36 π, 12 δ", "spin": 1, "S²": 0.76, "highest_filled_level_eV": -5.54, "dipole_D": -0.55, "starts_tried": 8}, {"distance_Å": 0.4, "screening": 0.0807, "electrons": "29 σ, 36 π, 12 δ", "spin": 1, "S²": 0.76, "highest_filled_level_eV": -6.21, "dipole_D": 0.05, "starts_tried": 10}, {"distance_Å": 0.45, "screening": 0.0656, "electrons": "30 σ, 35 π, 12 δ", "spin": 1, "S²": 0.76, "highest_filled_level_eV": -5.21, "dipole_D": 1.95, "starts_tried": 11}, {"distance_Å": 0.5, "screening": 0.0523, "electrons": "31 σ, 34 π, 12 δ", "spin": 3, "S²": 3.75, "highest_filled_level_eV": -4.9, "dipole_D": -1.17, "spin_in_other_methods": {"LDA": 1}, "next_configuration_eV": 0.63, "starts_tried": 12}, {"distance_Å": 0.6, "screening": 0.0331, "electrons": "32 σ, 33 π, 12 δ", "spin": 1, "S²": 0.76, "highest_filled_level_eV": -3.61, "dipole_D": -2.15, "spin_in_other_methods": {"Hartree–Fock": 3}, "next_configuration_eV": 0.86, "starts_tried": 11}, {"distance_Å": 0.7, "screening": 0.022, "electrons": "32 σ, 33 π, 12 δ", "spin": 1, "S²": 0.76, "highest_filled_level_eV": -3.65, "dipole_D": -2.38, "spin_in_other_methods": {"Hartree–Fock": 3}, "next_configuration_eV": 0.74, "starts_tried": 10}, {"distance_Å": 0.8, "screening": 0.0153, "electrons": "32 σ, 33 π, 12 δ", "spin": 1, "S²": 0.76, "highest_filled_level_eV": -4.13, "dipole_D": -2.37, "spin_in_other_methods": {"Hartree–Fock": 3}, "next_configuration_eV": 0.06, "starts_tried": 10}, {"distance_Å": 0.9, "screening": 0.0108, "electrons": "31 σ, 34 π, 12 δ", "spin": 3, "S²": 3.76, "highest_filled_level_eV": -4.75, "dipole_D": -0.83, "spin_in_other_methods": {"LDA": 1}, "next_configuration_eV": 0.39, "starts_tried": 13}, {"distance_Å": 1.0, "screening": 0.00754, "electrons": "31 σ, 34 π, 12 δ", "spin": 3, "S²": 3.76, "highest_filled_level_eV": -4.64, "dipole_D": -0.04, "spin_in_other_methods": {"LDA": 1, "MP2": 1, "CCSD(T)": 1}, "next_configuration_eV": 0.15, "starts_tried": 14}, {"distance_Å": 1.1, "screening": 0.00517, "electrons": "33 σ, 32 π, 12 δ", "spin": 1, "S²": 0.75, "highest_filled_level_eV": -3.59, "dipole_D": -2.57, "spin_in_other_methods": {"Hartree–Fock": 3}, "next_configuration_eV": 0.14, "starts_tried": 12}, {"distance_Å": 1.2, "screening": 0.00342, "electrons": "33 σ, 32 π, 12 δ", "spin": 1, "S²": 0.75, "highest_filled_level_eV": -3.72, "dipole_D": -2.05, "next_configuration_eV": 0.62, "starts_tried": 20}, {"distance_Å": 1.3, "screening": 0.00219, "electrons": "33 σ, 32 π, 12 δ", "spin": 1, "S²": 0.75, "highest_filled_level_eV": -3.84, "dipole_D": -1.56, "next_configuration_eV": 0.88, "starts_tried": 28}, {"distance_Å": 1.4, "screening": 0.00134, "electrons": "33 σ, 32 π, 12 δ", "spin": 1, "S²": 0.75, "highest_filled_level_eV": -3.98, "dipole_D": -1.08, "starts_tried": 27}, {"distance_Å": 1.5, "screening": 0.000748, "electrons": "33 σ, 32 π, 12 δ", "spin": 1, "S²": 0.75, "highest_filled_level_eV": -4.11, "dipole_D": -0.62, "starts_tried": 27}, {"distance_Å": 1.6, "screening": 0.000338, "electrons": "33 σ, 32 π, 12 δ", "spin": 1, "S²": 0.75, "highest_filled_level_eV": -4.22, "dipole_D": -0.23, "starts_tried": 27}, {"distance_Å": 1.8, "screening": -0.000132, "electrons": "33 σ, 32 π, 12 δ", "spin": 1, "S²": 0.76, "highest_filled_level_eV": -4.39, "dipole_D": 0.24, "next_configuration_eV": 0.96, "starts_tried": 27}, {"distance_Å": 2.0, "screening": -0.000326, "electrons": "33 σ, 32 π, 12 δ", "spin": 1, "S²": 0.76, "highest_filled_level_eV": -4.35, "dipole_D": 0.43, "next_configuration_eV": 0.53, "starts_tried": 27}]}, "convergence_with_the_basis": [{"distance_Å": 0.45, "r²SCAN_eV": {"double_zeta": 3064.4, "triple_zeta": 3025.0, "quadruple_zeta": 3020.1}, "triple_over_quadruple_in_%": 0.2}, {"distance_Å": 0.9, "r²SCAN_eV": {"double_zeta": 250.6, "triple_zeta": 248.2, "quadruple_zeta": 247.2}, "triple_over_quadruple_in_%": 0.4}, {"distance_Å": 1.3, "r²SCAN_eV": {"double_zeta": 35.3, "triple_zeta": 34.92, "quadruple_zeta": 34.82}, "triple_over_quadruple_in_%": 0.3}, {"distance_Å": 1.6, "r²SCAN_eV": {"double_zeta": 4.526, "triple_zeta": 4.383, "quadruple_zeta": 4.358}, "triple_over_quadruple_in_%": 0.6}], "against_VASP": {"about": "How close VASP's PAW files can come. These are other runs than those above: r²SCAN without spin and with Fermi smearing of 0.3 eV, for the pair and its atoms, so that both codes treat spin and occupations alike. The values are free energies. VASP had its PBE-made files, a cubic box of 11 Å and the stated cutoff. Its error is against PySCF with all electrons, and includes those of its frozen cores, its overlapping spheres, its cutoff and its box, and that of PySCF's basis. The box's reached 3.5% in tests with Cs, at 3 eV. VASP's error is given as a percentage only where the all-electron repulsion is over 3 eV. A null is a run that didn't converge or finish, as VASP's may not where its spheres overlap far.", "values": [{"distance_Å": 1.0, "all_electrons_eV": 155.8, "VASP_eV": {"Ge and Rh at 400 eV": 64.22, "Ge_d and Rh_pv at 400 eV": 107.1, "Ge_sv_GW and Rh_sv_GW at 900 eV": 204.3}, "error_in_%": {"Ge and Rh at 400 eV": -58.8, "Ge_d and Rh_pv at 400 eV": -31.3, "Ge_sv_GW and Rh_sv_GW at 900 eV": 31.1}}, {"distance_Å": 1.1, "all_electrons_eV": 96.78, "VASP_eV": {"Ge and Rh at 400 eV": 43.54, "Ge_d and Rh_pv at 400 eV": 60.61, "Ge_sv_GW and Rh_sv_GW at 900 eV": 115.3}, "error_in_%": {"Ge and Rh at 400 eV": -55.0, "Ge_d and Rh_pv at 400 eV": -37.4, "Ge_sv_GW and Rh_sv_GW at 900 eV": 19.1}}, {"distance_Å": 1.2, "all_electrons_eV": 58.56, "VASP_eV": {"Ge and Rh at 400 eV": 29.37, "Ge_d and Rh_pv at 400 eV": 35.44, "Ge_sv_GW and Rh_sv_GW at 900 eV": 65.48}, "error_in_%": {"Ge and Rh at 400 eV": -49.8, "Ge_d and Rh_pv at 400 eV": -39.5, "Ge_sv_GW and Rh_sv_GW at 900 eV": 11.8}}, {"distance_Å": 1.3, "all_electrons_eV": 34.47, "VASP_eV": {"Ge and Rh at 400 eV": 19.41, "Ge_d and Rh_pv at 400 eV": 21.52, "Ge_sv_GW and Rh_sv_GW at 900 eV": 37.01}, "error_in_%": {"Ge and Rh at 400 eV": -43.7, "Ge_d and Rh_pv at 400 eV": -37.6, "Ge_sv_GW and Rh_sv_GW at 900 eV": 7.4}}, {"distance_Å": 1.4, "all_electrons_eV": 19.37, "VASP_eV": {"Ge and Rh at 400 eV": 12.1, "Ge_d and Rh_pv at 400 eV": 13.12, "Ge_sv_GW and Rh_sv_GW at 900 eV": 20.26}, "error_in_%": {"Ge and Rh at 400 eV": -37.5, "Ge_d and Rh_pv at 400 eV": -32.2, "Ge_sv_GW and Rh_sv_GW at 900 eV": 4.6}}, {"distance_Å": 1.5, "all_electrons_eV": 9.866, "VASP_eV": {"Ge and Rh at 400 eV": 6.598, "Ge_d and Rh_pv at 400 eV": 7.44, "Ge_sv_GW and Rh_sv_GW at 900 eV": 10.2}, "error_in_%": {"Ge and Rh at 400 eV": -33.1, "Ge_d and Rh_pv at 400 eV": -24.6, "Ge_sv_GW and Rh_sv_GW at 900 eV": 3.4}}, {"distance_Å": 1.6, "all_electrons_eV": 3.901, "VASP_eV": {"Ge and Rh at 400 eV": 2.522, "Ge_d and Rh_pv at 400 eV": 3.29, "Ge_sv_GW and Rh_sv_GW at 900 eV": 4.062}, "error_in_%": {"Ge and Rh at 400 eV": -35.3, "Ge_d and Rh_pv at 400 eV": -15.6, "Ge_sv_GW and Rh_sv_GW at 900 eV": 4.1}}, {"distance_Å": 1.8, "all_electrons_eV": -2.039, "VASP_eV": {"Ge and Rh at 400 eV": -2.281, "Ge_d and Rh_pv at 400 eV": -1.892, "Ge_sv_GW and Rh_sv_GW at 900 eV": -1.981}}, {"distance_Å": 2.0, "all_electrons_eV": -3.964, "VASP_eV": {"Ge and Rh at 400 eV": -4.049, "Ge_d and Rh_pv at 400 eV": -3.925, "Ge_sv_GW and Rh_sv_GW at 900 eV": -3.947}}, {"distance_Å": 2.2, "all_electrons_eV": -4.196, "VASP_eV": {"Ge and Rh at 400 eV": -4.253, "Ge_d and Rh_pv at 400 eV": -4.193, "Ge_sv_GW and Rh_sv_GW at 900 eV": -4.194}}]}, "notes_on_the_results": {"doubts": ["At 1.5, 1.6, 1.8, 2 Å MP2 is over 1.5 eV and over 10% from CCSD(T), so its second order isn't enough there."]}, "run_times": ["a free atom's levels in PySCF, in r²SCAN and then Hartree–Fock, to choose its frozen core, 2 runs (1 atoms): 3 to 23 s each on 16 vCPUs (AMD EPYC).", "all-electron runs of a free atom in PySCF: a search of its configurations in r²SCAN, and then LDA, PBE0, ωB97M-V, Hartree–Fock, MP2 and CCSD(T), 2 runs (1 atoms): 18 to 264 s each on 16 vCPUs (AMD EPYC).", "all-electron runs of the pair at each distance in PySCF: a search of its configurations in r²SCAN, and then LDA, PBE0, ωB97M-V, Hartree–Fock, MP2 and CCSD(T) (2 atoms): 3,306 s on 32 vCPUs (AMD EPYC).", "a search of the pair's configurations, in all-electron Hartree–Fock in PySCF (2 atoms): 1,784 s on 16 vCPUs (Intel Xeon).", "all-electron runs of a free atom in PySCF, from each high-spin filling of its s and d orbitals: r²SCAN, LDA, PBE0, ωB97M-V, Hartree–Fock, MP2 and CCSD(T) (1 atoms): 146 s on 16 vCPUs (AMD EPYC).", "all-electron r²SCAN single points without spin in PySCF, of the pair and its atoms (2 atoms): 139 s on 16 vCPUs (AMD EPYC)."]}